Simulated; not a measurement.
{"formula": "RbAlF4", "space_group": "P4/mbm", "property": "Seebeck coefficient against doping and temperature", "of": {"carriers": "electrons"}, "method": {"name": "Boltzmann equation at a constant relaxation time, on HSE06's bands with spin–orbit coupling, as our own script fitted them to its levels and r²SCAN's", "program": "The DFT code and BoltzTraP2 26.3.1", "known_error": "In our only tests with gaps over 1 eV in r²SCAN, on three oxides and TiCoSb, whose gaps reach 2.2 eV, it fell short of all 14 measured coefficients, typically by a third."}, "notes": ["BoltzTraP2 interpolated the bands from 114 k-points that symmetry leaves distinct, and misses further points near the edges by about 1 meV.", "Each mass is that of one parabolic band with as many electrons and the same conductivity or Seebeck coefficient.", "The values without an axis are for grains of all orientations side by side.", "While one sign of carrier conducts, the coefficient depends on how the relaxation time changes with energy, and not on its length. The second set of values has scattering in proportion to the density of states, which in doped crystals missed measurements by more, nearly always falling short, and sometimes had the wrong sign.", "The highest power factor is sought among the dopings of 10¹⁷ to 10²¹ per cm³ that give the coefficient the carriers' own sign, and leave the Fermi level within 0.5 eV of the gap.", "Doping only moves the Fermi level in the static crystal's bands, which is crude at 10²¹ per cm³. Phonon drag and polarons are left out, and whether the crystal can be so doped or so heated isn't calculated.", "The remaining notes are on the crystal's structure and ground state.", "The gap of a halide in r²SCAN is typically 25 to 35% too narrow, by our tests."], "caution": "Some of these results are doubtful; see the notes after them.", "structure": {"cell": {"a": 5.112, "c": 6.287}, "sites": [["Rb", "2c", 0, 0.5, 0.5], ["Al", "2a", 0, 0, 0], ["F", "4e", 0, 0, 0.2804], ["F", "4g", 0.2054, 0.7054, 0]], "relaxed_in": "r²SCAN", "starting_structure": "a measured one from the Crystallography Open Database"}, "values": {"net_doping_per_cm3": [1e+18, 1e+19, 1e+20, 1e+21], "seebeck_coefficient_microvolt_per_K": {"300 K": [-403, -212, -68, null], "600 K": [-492, -297, -123, null], "900 K": [-546, -349, -164, null]}, "seebeck_coefficient_with_scattering_by_density_of_states_microvolt_per_K": {"300 K": [-354, -170, -45, null], "600 K": [-445, -252, -89, null], "900 K": [-498, -302, -124, null]}, "seebeck_coefficient_by_axis_microvolt_per_K": {"a": {"300 K": [-403, -212, -68, null], "600 K": [-492, -297, -123, null], "900 K": [-545, -348, -164, null]}, "c": {"300 K": [-403, -212, -68, null], "600 K": [-493, -297, -123, null], "900 K": [-546, -349, -165, null]}}, "conductivity_over_relaxation_time_1e18_per_ohm_m_s": {"300 K": [0.056, 0.56, 5.5, null], "600 K": [0.056, 0.55, 5.4, null], "900 K": [0.055, 0.55, 5.4, null]}, "conductivity_over_relaxation_time_by_axis_1e18_per_ohm_m_s": {"a": {"300 K": [0.057, 0.57, 5.5, null], "600 K": [0.056, 0.56, 5.5, null], "900 K": [0.055, 0.55, 5.4, null]}, "c": {"300 K": [0.056, 0.56, 5.5, null], "600 K": [0.055, 0.55, 5.4, null], "900 K": [0.054, 0.54, 5.3, null]}}, "fermi_level_above_the_conduction_band_bottom_eV": {"300 K": [-0.06, 0.01, 0.15, null], "600 K": [-0.17, -0.04, 0.14, null], "900 K": [-0.3, -0.11, 0.12, null]}, "conductivity_mass_in_electron_masses": {"300 K": [0.5, 0.5, 0.51, null], "600 K": [0.51, 0.51, 0.52, null], "900 K": [0.52, 0.52, 0.53, null]}, "seebeck_mass_in_electron_masses": {"300 K": [0.49, 0.49, 0.5, null], "600 K": [0.5, 0.5, 0.5, null], "900 K": [0.5, 0.5, 0.5, null]}, "highest_power_factor_over_relaxation_time_1e10_W_per_m_K2_s": {"300 K": 2.9, "600 K": 8.2, "900 K": 15}, "doping_at_that_power_factor_per_cm3": {"300 K": 3e+19, "600 K": 9e+19, "900 K": 2e+20}, "seebeck_coefficient_at_that_power_factor_microvolt_per_K": {"300 K": -129, "600 K": -133, "900 K": -133}, "gap_of_these_bands_eV": 9.52}, "ground_state": {"method": "r²SCAN", "program": "dft", "energy_above_hull_meV_per_atom": 0, "magnetic_order": "none"}, "notes_on_the_results": {"notes": ["The bands are r²SCAN's, corrected by a fit to HSE06's own levels at 49 k-points. Near the edges the fit misses a point that is left out of it by about 1 meV, on average.", "The bands have a gap of 9.52 eV, against a gap of 8.19 eV in r²SCAN with spin–orbit coupling.", "Within 0.3 eV of their bottom, the conduction bands have minima at Γ (one valley).", "A null Seebeck coefficient at one doping is where the Fermi level would lie over 0.5 eV beyond the gap, which wasn't calculated."]}, "run_times": {"this_property": ["r²SCAN+SOC single point with band energies, 4 runs (12 atoms, 64 k-points): from 6 s (bands at 32 k-points) to 24 s (bands at 112 k-points) on 16 vCPUs, summing to 51 s.", "Gaussian-process model of a hybrid's correction to the bands, 3 runs: 1 to 2 s each on 4 vCPUs, summing to 5 s.", "HSE06+SOC single point with band energies, 2 runs (12 atoms, 32 k-points, light settings): 35 s (bands at 22 k-points) and 44 s (bands at 17 k-points) on 16 vCPUs (AMD EPYC).", "BoltzTraP2, band interpolation and Boltzmann transport (12 atoms, 13 bands, 114 irreducible k-points): 5 s on 4 vCPUs (AMD EPYC).", "BoltzTraP2, band interpolation and search for valleys (12 atoms, 13 bands, 114 irreducible k-points): 2 s on 4 vCPUs (Intel Xeon).", "Together these used 35 vCPU-minutes."]}}